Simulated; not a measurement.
{"material": "amorphous SiO₂/largely crystalline HfO₂ with an oxide layer of 75% Nb and 25% Th", "family": "dipole layers between amorphous silica and largely crystalline hafnia", "design": {"dopant": "Nb", "codopant": "Th", "share": 25}, "added_cations_1e14_per_cm2": {"Nb": 5.44, "Th": 1.81}, "method": "Learned potentials made this structure. NEP89 quenched the two films, and PET-MAD relaxed them, and then, with every mass set to 25 u, melted the middle of the stack at 5000 K, held it at 3200 K for 4.5 ps, cooled it to 1400 K in 9 ps and then to 100 K, and relaxed it. r²SCAN at 500 eV (PAW, Γ point, dipole correction) then relaxed it for up to 12 steps, towards 0.12 eV/Å. Atoms tagged 0 stayed where the potentials put them, and those tagged 2 moved as one body. The undoped stacks' and crystalline oxides' values were calculated beforehand in the DFT code, with the same PAW files. A threshold shift is the vacuum step of a blank, which is the same stack with a layer of HfO₂, less this stack's.", "check_against_measurements": "This method missed its check: for six elements, differences between mean shifts were 0.32 V off, where 0.25 was allowed and predicting no change gives 0.44. That supports a large change's direction, and not its size. The other quantities are unchecked. No measured shift was compared for Nb. No measured shift was compared for Th.", "limits": "There is no silicon channel, gate metal or fixed charge, and the layer was put at the interface by hand. The potentials have no explicit long-range electrostatics. PET-MAD's energies favour large dipoles more than r²SCAN's do, so it probably exaggerates differences between layers. The slab's free faces can set its gap. The melt's height is fixed by an assumed volume for each oxide, which the added thickness mostly repeats.", "note": "This is one small glass. Its step scatters from glass to glass by 0.6 to 1.2 V, depending on the layer, so only the mean of many is a prediction. A state's shares are as the DFT code divides it among the atoms, and another division would give other shares.", "zero_of_the_shifts": "The blank only adds HfO₂ to HfO₂, which should shift nothing, yet its vacuum step lies 0.26 ± 0.05 V from that of the stack with no layer, for an unknown cause. So the zero of these shifts is unsure by about that much, and those from the blank were mostly more negative than the measured ones. This layer's mean shift is negative from the blank and positive from the stack with no layer, so the calculation doesn't show which way it moves a threshold.", "threshold_shift_of_all_cells_V": {"mean": -0.131, "standard_error": 0.058, "cells": 126, "mean_from_the_stack_with_no_layer": 0.15}, "r2SCAN": {"vacuum_step_hafnia_less_silica_eV": -1.056, "slab_gap_eV": 3.115, "highest_filled_state_shares": {"Si": 0.0, "O": 0.95, "Hf": 0.04, "Nb": 0.0, "Th": 0.0}, "lowest_empty_state_shares": {"Si": 0.01, "O": 0.32, "Hf": 0.02, "Nb": 0.64, "Th": 0.02}, "threshold_shift_V": -1.036, "largest_force_left_eV_per_angstrom": 0.047, "dopants": {"Nb": {"effective_coordination_number": 4.77, "oxygen_bond_angstrom": 1.919, "share_of_its_oxygens_on_Si": 0.22, "share_of_its_oxygens_on_Hf": 0.63}, "Th": {"effective_coordination_number": 6.35, "oxygen_bond_angstrom": 2.371, "share_of_its_oxygens_on_Si": 0.36, "share_of_its_oxygens_on_Hf": 0.57}}, "Si_O_Si_bridges": 43, "oxygens_on_one_Si": 10, "O_O_bonds": 0}, "structure_from_the_learned_potentials": {"cell_angstrom": [10.5, 10.5, 30.0], "elements": "Si O Si Si Si O O O O Si O O Si O O O O O Si O O Si O O Si Si O Si O Si O O O O Si O O Si O Si O O O Si Si O Si Si Si O Si O O O Si O O O O O O O O Si O O O O O Si O O O Hf Hf Hf Hf Hf Hf O Hf O Hf O O O O O Hf Hf O O O O Hf O O O Hf O O O O O Hf O O O O Hf Hf Hf Hf O O O O O O O O Hf O Hf O O O Hf O O O O Hf O O O O Hf O Hf O O Hf O Nb Nb O O O O O O O Th O O O Nb O O O Nb O O Nb O O Nb O Th O", "tags": "111101100011101111100011001001100010010001111001001111000110010000110111121221211111212122211222211112121211212212112211112112211122112222221222111111111111111111111111111", "positions_angstrom": [[8.72, 8.845, 11.863], [8.385, 10.398, 11.915], [6.115, 7.561, 11.838], [2.174, 7.051, 9.558], [8.864, 7.868, 6.483], [10.009, 1.999, 12.318], [1.213, 5.791, 9.949], [5.533, 2.681, 6.821], [7.373, 4.471, 6.181], [2.384, 2.802, 9.036], [2.528, 9.678, 12.7], [9.462, 4.249, 10.44], [4.914, 4.883, 11.878], [10.433, 10.126, 8.712], [4.653, 9.523, 14.851], [8.851, 1.377, 9.885], [8.936, 8.226, 10.381], [3.278, 1.756, 9.841], [7.796, 7.472, 9.497], [9.747, 3.645, 5.532], [7.304, 3.575, 8.625], [9.928, 2.061, 5.912], [4.734, 8.292, 12.204], [2.128, 7.254, 13.776], [4.35, 5.27, 8.941], [6.373, 3.944, 7.331], [2.362, 7.889, 10.919], [0.784, 9.171, 7.699], [3.167, 4.187, 8.821], [1.747, 1.487, 15.181], [0.724, 4.668, 12.307], [6.188, 0.344, 5.802], [8.029, 0.079, 7.647], [1.421, 7.861, 8.385], [0.57, 4.487, 10.681], [2.064, 2.247, 7.573], [4.922, 0.519, 8.155], [5.952, 2.002, 12.093], [10.311, 8.581, 6.562], [8.949, 4.845, 6.313], [3.718, 6.763, 9.02], [7.998, 5.025, 14.651], [5.961, 6.029, 12.343], [8.507, 4.554, 9.164], [4.493, 0.719, 9.708], [1.906, 10.106, 7.016], [2.13, 1.106, 6.44], [8.791, 1.406, 11.503], [5.07, 1.144, 6.654], [5.334, 5.141, 7.672], [4.671, 0.615, 14.61], [8.065, 2.261, 15.147], [5.671, 1.324, 10.644], [7.771, 5.887, 9.649], [7.746, 10.481, 6.042], [3.649, 1.097, 5.856], [9.071, 6.394, 5.808], [5.122, 4.864, 10.28], [5.252, 3.41, 12.427], [9.815, 1.931, 7.541], [0.899, 1.515, 5.441], [3.932, 9.848, 10.315], [9.45, 4.824, 7.87], [9.256, 0.728, 8.48], [8.181, 7.773, 7.968], [7.981, 8.925, 5.602], [3.4, 5.201, 12.338], [7.546, 2.336, 12.073], [8.751, 1.072, 5.324], [3.414, 8.954, 11.551], [6.379, 7.851, 10.222], [1.159, 3.143, 10.012], [3.697, 8.371, 19.174], [7.129, 9.082, 24.246], [2.02, 7.16, 19.095], [8.879, 6.498, 23.148], [5.376, 1.246, 23.145], [3.762, 4.867, 20.612], [5.376, 6.496, 23.149], [0.1, 6.388, 18.795], [7.227, 5.006, 20.566], [7.053, 6.128, 18.85], [0.155, 10.266, 20.576], [1.656, 8.859, 20.426], [1.875, 10.377, 24.616], [8.669, 6.426, 20.991], [0.132, 5.089, 22.668], [0.145, 8.181, 15.257], [0.128, 9.085, 24.247], [1.876, 6.496, 23.152], [0.124, 10.339, 22.663], [1.908, 0.931, 20.964], [1.127, 8.358, 17.547], [3.625, 10.334, 22.661], [0.128, 3.832, 24.249], [7.128, 2.359, 22.857], [1.875, 2.683, 24.673], [5.642, 8.091, 17.572], [6.233, 9.08, 16.023], [2.194, 6.154, 20.851], [8.589, 3.721, 19.86], [8.878, 7.934, 24.674], [0.93, 0.082, 14.75], [5.376, 10.375, 24.618], [7.002, 10.394, 20.502], [0.128, 7.615, 22.857], [5.42, 5.387, 16.477], [7.224, 8.567, 19.616], [8.875, 10.375, 24.622], [3.438, 9.966, 20.536], [8.878, 1.247, 23.147], [3.628, 9.082, 24.246], [8.838, 7.312, 19.172], [1.877, 7.936, 24.676], [8.826, 0.7, 20.996], [5.289, 9.075, 20.808], [7.129, 10.332, 22.662], [3.626, 7.608, 22.86], [5.423, 6.307, 20.971], [9.628, 9.158, 19.207], [6.587, 3.052, 17.655], [5.215, 2.217, 19.122], [0.127, 2.367, 22.854], [2.117, 1.95, 18.753], [0.833, 3.55, 18.61], [7.128, 7.609, 22.858], [8.874, 5.125, 24.619], [0.2, 6.581, 16.618], [5.63, 3.809, 20.29], [6.649, 0.8, 18.732], [5.377, 2.683, 24.671], [3.623, 5.082, 22.666], [7.37, 5.948, 16.226], [3.197, 3.107, 20.038], [7.125, 5.083, 22.663], [3.626, 2.36, 22.858], [5.375, 5.124, 24.621], [3.626, 3.831, 24.249], [8.879, 2.683, 24.675], [1.874, 1.248, 23.143], [3.946, 5.86, 18.807], [5.378, 7.934, 24.672], [7.127, 3.831, 24.247], [1.877, 5.126, 24.628], [5.489, 7.656, 19.413], [7.31, 1.632, 16.676], [5.482, 0.981, 13.25], [6.878, 7.512, 15.176], [2.109, 5.993, 17.173], [7.464, 8.112, 12.561], [3.128, 4.727, 15.08], [3.272, 1.411, 14.638], [3.755, 3.16, 17.605], [10.304, 10.032, 17.063], [8.802, 7.326, 17.077], [3.732, 0.701, 18.93], [0.517, 0.748, 18.896], [2.027, 5.406, 13.727], [7.928, 10.168, 16.484], [9.235, 4.806, 17.002], [5.405, 1.147, 20.976], [1.064, 8.901, 13.766], [0.922, 2.755, 14.686], [1.682, 1.296, 16.791], [9.55, 3.503, 18.293], [10.165, 8.655, 12.583], [9.16, 1.833, 17.523], [3.732, 4.904, 16.937], [0.443, 5.45, 14.854], [9.462, 3.599, 13.868], [5.624, 0.998, 15.908]]}, "structure_after_r2SCAN": {"cell_angstrom": [10.5, 10.5, 30.0], "elements": "Si O Si Si Si O O O O Si O O Si O O O O O Si O O Si O O Si Si O Si O Si O O O O Si O O Si O Si O O O Si Si O Si Si Si O Si O O O Si O O O O O O O O Si O O O O O Si O O O Hf Hf Hf Hf Hf Hf O Hf O Hf O O O O O Hf Hf O O O O Hf O O O Hf O O O O O Hf O O O O Hf Hf Hf Hf O O O O O O O O Hf O Hf O O O Hf O O O O Hf O O O O Hf O Hf O O Hf O Nb Nb O O O O O O O Th O O O Nb O O O Nb O O Nb O O Nb O Th O", "tags": "111101100011101111100011001001100010010001111001001111000110010000110111121221211111212122211222211112121211212212112211112112211122112222221222111111111111111111111111111", "positions_angstrom": [[8.801, 8.789, 11.879], [8.595, 10.362, 11.96], [6.15, 7.55, 11.809], [2.17, 7.039, 9.552], [8.864, 7.868, 6.483], [10.1, 2.035, 12.287], [1.21, 5.781, 9.943], [5.533, 2.681, 6.821], [7.373, 4.471, 6.181], [2.384, 2.802, 9.036], [2.575, 9.649, 12.696], [9.478, 4.254, 10.442], [5.007, 4.837, 11.828], [10.433, 10.126, 8.712], [4.814, 9.363, 14.823], [8.864, 1.362, 9.892], [8.98, 8.192, 10.383], [3.29, 1.761, 9.84], [7.826, 7.464, 9.497], [9.747, 3.645, 5.532], [7.304, 3.575, 8.625], [9.928, 2.061, 5.912], [4.751, 8.251, 12.166], [2.288, 7.191, 13.759], [4.35, 5.27, 8.941], [6.373, 3.944, 7.331], [2.363, 7.874, 10.914], [0.784, 9.171, 7.699], [3.167, 4.187, 8.821], [1.917, 1.316, 15.213], [0.816, 4.631, 12.308], [6.188, 0.344, 5.802], [8.029, 0.079, 7.647], [1.421, 7.861, 8.385], [0.586, 4.472, 10.689], [2.064, 2.247, 7.573], [4.922, 0.519, 8.155], [6.018, 1.945, 12.078], [10.311, 8.581, 6.562], [8.949, 4.845, 6.313], [3.718, 6.763, 9.02], [8.181, 4.984, 14.671], [6.021, 6.008, 12.302], [8.516, 4.547, 9.169], [4.495, 0.714, 9.707], [1.906, 10.106, 7.016], [2.13, 1.106, 6.44], [8.882, 1.387, 11.515], [5.07, 1.144, 6.654], [5.334, 5.141, 7.672], [4.833, 0.458, 14.593], [8.2, 2.154, 15.082], [5.692, 1.291, 10.63], [7.786, 5.88, 9.654], [7.746, 10.481, 6.042], [3.649, 1.097, 5.856], [9.071, 6.394, 5.808], [5.185, 4.831, 10.232], [5.336, 3.369, 12.398], [9.815, 1.931, 7.541], [0.899, 1.515, 5.441], [3.928, 9.837, 10.296], [9.45, 4.824, 7.87], [9.256, 0.728, 8.48], [8.181, 7.773, 7.968], [7.981, 8.925, 5.602], [3.476, 5.151, 12.228], [7.606, 2.26, 12.062], [8.751, 1.072, 5.324], [3.436, 8.928, 11.528], [6.408, 7.86, 10.2], [1.156, 3.13, 10.003], [3.992, 8.16, 19.132], [7.421, 8.82, 24.226], [2.308, 6.95, 19.082], [9.171, 6.236, 23.127], [5.668, 0.984, 23.125], [4.058, 4.646, 20.584], [5.669, 6.233, 23.128], [0.381, 6.174, 18.789], [7.51, 4.768, 20.542], [7.335, 5.911, 18.828], [0.447, 10.059, 20.565], [1.958, 8.653, 20.396], [2.168, 10.115, 24.596], [8.952, 6.18, 20.979], [0.424, 4.827, 22.648], [0.325, 8.064, 15.279], [0.42, 8.823, 24.227], [2.169, 6.234, 23.132], [0.416, 10.076, 22.643], [2.204, 0.709, 20.934], [1.383, 8.165, 17.548], [3.918, 10.072, 22.641], [0.42, 3.57, 24.229], [7.421, 2.097, 22.837], [2.167, 2.421, 24.652], [5.965, 7.877, 17.545], [6.416, 8.986, 16.016], [2.489, 5.929, 20.828], [8.88, 3.525, 19.789], [9.171, 7.672, 24.654], [1.046, -0.039, 14.738], [5.669, 10.113, 24.597], [7.288, 10.176, 20.475], [0.421, 7.353, 22.837], [5.662, 5.227, 16.427], [7.512, 8.344, 19.609], [9.168, 10.113, 24.601], [3.743, 9.754, 20.504], [9.171, 0.985, 23.126], [3.92, 8.82, 24.225], [9.122, 7.09, 19.184], [2.169, 7.674, 24.655], [9.105, 0.468, 20.99], [5.576, 8.836, 20.783], [7.422, 10.07, 22.641], [3.919, 7.346, 22.839], [5.716, 6.073, 20.946], [9.917, 8.931, 19.242], [6.759, 2.842, 17.634], [5.462, 1.997, 19.111], [0.419, 2.104, 22.834], [2.358, 1.729, 18.743], [1.147, 3.369, 18.505], [7.42, 7.347, 22.838], [9.166, 4.862, 24.598], [0.469, 6.438, 16.621], [5.919, 3.563, 20.291], [6.923, 0.588, 18.717], [5.67, 2.421, 24.651], [3.916, 4.82, 22.645], [7.581, 5.914, 16.231], [3.499, 2.888, 19.982], [7.417, 4.821, 22.643], [3.919, 2.098, 22.838], [5.668, 4.862, 24.601], [3.918, 3.569, 24.228], [9.171, 2.421, 24.654], [2.167, 0.986, 23.123], [4.231, 5.639, 18.779], [5.67, 7.672, 24.652], [7.42, 3.568, 24.226], [2.169, 4.864, 24.608], [5.773, 7.434, 19.39], [7.536, 1.481, 16.63], [5.58, 0.895, 13.222], [7.159, 7.48, 15.152], [2.377, 5.816, 17.149], [7.48, 8.133, 12.539], [3.348, 4.652, 14.994], [3.432, 1.25, 14.655], [3.964, 2.981, 17.525], [10.489, 9.82, 17.09], [9.089, 7.216, 17.104], [3.99, 0.481, 18.879], [0.688, 0.616, 18.908], [2.213, 5.339, 13.689], [8.142, 10.032, 16.46], [9.49, 4.672, 16.967], [5.656, 0.887, 20.952], [1.16, 8.787, 13.75], [1.096, 2.614, 14.795], [1.9, 1.034, 16.808], [9.858, 3.352, 18.227], [10.214, 8.467, 12.628], [9.408, 1.719, 17.405], [3.979, 4.722, 16.882], [0.655, 5.34, 14.844], [9.668, 3.533, 13.96], [5.839, 0.805, 15.867]]}, "run_times": ["melt and quench of 2 cells with the learned potential PET-MAD, 64 runs (171 atoms): 2,318 to 5,538 s each on 4 vCPUs (AMD EPYC, Intel Xeon).", "r²SCAN relaxation, 128 runs (171 atoms): 137 to 704 s each on 16 vCPUs (AMD EPYC, Intel Xeon).", "HSE06 single point, 4 runs (171 atoms): 494 to 1,164 s each on 16 vCPUs (AMD EPYC, Intel Xeon)."]}